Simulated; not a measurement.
{"formula": "Ca8PdIn2", "space_group": "C2/m", "property": "electric field gradients and quadrupole couplings", "method": {"name": "r²SCAN", "program": "our DFT code", "known_error": "In our tests on 74 crystals, 83 quadrupole couplings of various elements lay typically 10% from the measured ones, and within 25% four times in five, though small ones can be far off."}, "notes": ["The gradients are for atoms at rest. Vzz is the tensor's principal value of largest size. A coupling is the size of eQVzz/h, for the isotope's tabulated quadrupole moment Q (Stone, IAEA, INDC(NDS)-0833, 2021). A site's number counts its element's sites in the structure's order.", "Spin–orbit coupling is left out, which can move the gradients at and beside In. In our tests it moved some heavy elements' by next to nothing, and Bi's in Bi₂Se₃ by over half.", "The gradient at Pd is what is left of large parts that cancel. In our repeats of gradients over 0.3 × 10²¹ V/m² that passed our other checks, our DFT code's and VASP's sizes differed by over a quarter at 3 of 36 sites of Pd and 12 of 55 of Pt."], "caution": "Some of these results are doubtful; see the notes after them.", "values": {"sites": {"Ca1": {"Vzz_1e21_V_per_m2": -2.19, "asymmetry": 0.91, "isotope": "43Ca", "quadrupole_coupling_size_MHz": 2.16, "highest_NQR_line_MHz": 0.421}, "Ca2": {"Vzz_1e21_V_per_m2": -1.04, "asymmetry": 0.22, "isotope": "43Ca", "quadrupole_coupling_size_MHz": 1.02, "highest_NQR_line_MHz": 0.218}, "Ca3": {"Vzz_1e21_V_per_m2": 0.66, "asymmetry": 0.49, "isotope": "43Ca", "quadrupole_coupling_size_MHz": 0.65, "highest_NQR_line_MHz": 0.136}, "Ca4": {"Vzz_1e21_V_per_m2": 1.49, "asymmetry": 0.64, "isotope": "43Ca", "quadrupole_coupling_size_MHz": 1.47, "highest_NQR_line_MHz": 0.3}, "Pd": {"Vzz_1e21_V_per_m2": 4.38, "asymmetry": 0.08, "isotope": "105Pd", "quadrupole_coupling_size_MHz": 69.8, "highest_NQR_line_MHz": 20.9}, "In": {"Vzz_1e21_V_per_m2": -8.06, "asymmetry": 0.37, "Vzz_axis": "along b", "isotope": "115In", "quadrupole_coupling_size_MHz": 150, "highest_NQR_line_MHz": 24.8}}}, "structure": {"cell": {"a": 18.701, "b": 5.446, "c": 7.278, "beta": 108.46}, "sites": [["Ca", "4i", 0.0962, 0, 0.4268], ["Ca", "4i", 0.1521, 0, 0.9518], ["Ca", "4i", 0.2936, 0, 0.7104], ["Ca", "4i", 0.4782, 0, 0.2117], ["Pd", "2a", 0, 0, 0], ["In", "4i", 0.3188, 0, 0.2929]], "relaxed_in": "r²SCAN", "starting_structure": "a calculated one from the Alexandria database"}, "ground_state": {"method": "r²SCAN", "program": "our DFT code", "energy_above_hull_meV_per_atom": 46, "magnetic_order": "none"}, "notes_on_the_results": {"notes": ["By Löwdin's projections, In's p orbital along the axis of Vzz holds 1.11 electrons, and the two across it 1.01 each on average. These counts move charge from anions to cations, so they compare only between sites with like neighbours, and to about 0.03 electron. In our tests an imbalance of under 0.2 electron followed the gradient poorly.", "At Ca1, Ca2, Ca3, Ca4 and Pd, a coarser mesh of k-points may change the gradient by up to a quarter, or by 0.04 × 10²¹ V/m² where it is small.", "Where the asymmetry is near 1, Vzz's sign and axis say little."]}, "run_times": {"this_property": ["Our DFT code, r²SCAN single point with electric field gradients, 2 runs (11 atoms): 8 s (240 k-points) and 18 s (576 k-points) on 16 vCPUs.", "Our DFT code, r²SCAN single point (11 atoms, 240 k-points): 15 s on 16 vCPUs (AMD EPYC).", "Together these used 11 vCPU-minutes."]}}